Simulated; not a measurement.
{"formula": "TiNb14V", "space_group": "P4/mmm", "property": "Bader charges", "method": {"name": "r²SCAN, with Bader's analysis of the density", "program": "our DFT code", "known_error": "In our tests on over 100 crystals, our DFT code's and VASP's mean charges of an element differed by 0.01 e in the median, and by about 0.3 e at most, in perchlorates, where our DFT code's match a calculation with all the electrons."}, "notes": ["Sites are numbered by element in the order of the structure's list, and are given only where an element's atoms differ by 0.05 e or more.", "A Bader charge is not an oxidation state: in a salt it's usually smaller, and in an alloy it also counts how the atoms share the space.", "Our own script averages the atoms' charges, and gives any maximum of the density on a bond between two like atoms of a non-metal or metalloid to those atoms.", "Electrons between the atoms, as in an electride, count as an atom's unless the density has a maximum there.", "The remaining notes are on the crystal's structure and ground state.", "r²SCAN can give a metal moments that are too large, or that the real one lacks, and can choose the wrong order."], "values": {"mean_charges_e": {"Ti": 0.91, "Nb": -0.08, "V": 0.22}, "charges_of_unlike_sites_e": {"Nb1": -0.12, "Nb2": -0.06, "Nb3": 0.02, "Nb4": -0.15, "Nb5": -0.08}, "mean_basin_volumes_Å3": {"Ti": 12.1, "Nb": 18.4, "V": 14.3}}, "structure": {"cell": {"a": 6.585, "c": 6.555}, "sites": [["Ti", "1a", 0, 0, 0], ["Nb", "1b", 0, 0, 0.5], ["Nb", "1d", 0.5, 0.5, 0.5], ["Nb", "2e", 0, 0.5, 0.5], ["Nb", "2f", 0, 0.5, 0], ["Nb", "8r", 0.252, 0.252, 0.2495], ["V", "1c", 0.5, 0.5, 0]], "relaxed_in": "r²SCAN", "starting_structure": "a calculated one from the Alexandria database"}, "ground_state": {"method": "r²SCAN", "program": "our DFT code", "energy_above_hull_meV_per_atom": 22, "magnetic_order": "antiferromagnetic"}, "run_times": {"this_property": ["Our DFT code, r²SCAN single point with Bader charges (32 atoms, 7×7×7 k-mesh, spin-polarised): 1.9 min on 16 vCPUs (AMD EPYC)."]}}